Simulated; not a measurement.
{"formula": "Y4ZrCo5", "space_group": "P4/mmm", "property": "magnetic ground state among collinear orders", "method": {"name": "r²SCAN", "program": "dft", "known_error": "On metals of V to Ni other than oxides and halides in our tests, it told rightly whether a magnet has a net moment or is an antiferromagnet in 82 of 96, made strong magnets' net moments 14% too large on average, and gave moments to 13 of 22 that have no magnetic order. Its competing phases and elements may have used any of our builds. Put on one zero, their energies agreed within 0.13 meV per atom in nine of ten, but about one magnetic run in fifty ended in another state."}, "notes": ["The moments are spins alone, and a site's is that within a sphere whose radius is about 0.4 of its atom's shortest bond.", "A label such as Y1 counts that element's sites, in the structure's order.", "r²SCAN puts the magnetic metals Cr, Fe and Co too low in energy beside many of their compounds, so one that has been made can seem unstable, most of all where that element is among its competing phases.", "Plain r²SCAN's moments in the antiferromagnetic metals that we tested were about right where the measured ones are large, but 1 to 2 μB too high where those are about 2 μB or less. Plain r²SCAN also gives moments, small or large, to many metals that have no magnetic order."], "caution": "Some of these results are doubtful; see the notes after them.", "values": {"magnetic_order": "antiferromagnetic", "kind_of_order_is_decided_in_this_method": true, "net_moment_μB_per_formula_unit": 0.0, "site_moments_μB": {"Y1": [0.25, -0.25], "Y2": [0.31, -0.31], "Co1": [1.3, -1.3], "Co2": [1.47, -1.47], "Co3": [1.33, -1.33]}, "list_of_orders": [{"order": "the ground state's order (spins opposed in all of the Co2–Co2 pairs at 2.90 Å, none of the Co1–Co1 pairs at 3.34 Å, none of the Co1–Co3 pairs at 3.43 Å and none of the Co2–Co3 pairs at 3.54 Å)", "energy_meV_per_magnetic_atom": -5.5}, {"order": "parallel spins", "energy_meV_per_magnetic_atom": 0}, {"order": "spins opposed in none of the Co2–Co2 pairs at 2.90 Å, none of the Co1–Co1 pairs at 3.34 Å, all of the Co1–Co3 pairs at 3.43 Å and none of the Co2–Co3 pairs at 3.54 Å", "energy_meV_per_magnetic_atom": 6.9}]}, "structure": {"cell": {"a": 3.338, "c": 16.842}, "sites": [["Y", "2g", 0, 0, 0.1974], ["Y", "2g", 0, 0, 0.399], ["Zr", "1a", 0, 0, 0], ["Co", "1d", 0.5, 0.5, 0.5], ["Co", "2h", 0.5, 0.5, 0.0846], ["Co", "2h", 0.5, 0.5, 0.2965]], "relaxed_in": "r²SCAN", "starting_structure": "a guess, made by putting other elements into a known structure and scaling its cell"}, "ground_state": {"method": "r²SCAN", "program": "dft", "energy_above_hull_meV_per_atom": 17}, "notes_on_the_results": {"notes": ["By their coarse meshes of k-points, the list's energies can be several meV off.", "Spins are opposed in all of the Co2–Co2 pairs at 2.85 Å and in none of the Co1–Co1 pairs at 3.34 Å.", "This is the lowest state found from 28 collinear starts. The list's distances and energies, per Co, are from rougher runs with fewer k-points, on the structure relaxed from parallel spins. With the two compared states relaxed and with the full k-points, this state lies 5.7 meV per Co below parallel spins. The list leaves out further states, from +8.2 up."]}}